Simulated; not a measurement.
{"formula": "NaYb(BH4)4", "space_group": "C2/c", "property": "relaxed structure and formation energy", "method": {"name": "r²SCAN", "program": "dft", "known_error": "On compounds other than oxides and halides in our tests, it missed measured formation enthalpies by 0.06 eV per atom and volumes by 1.6% on average."}, "notes": ["The values with spin–orbit coupling rest on a further run, with no atom moved and the spins started along c. All the others leave it out.", "The hull is built from a list of measured and predicted phases of these elements, in the same method. Most of those were relaxed by a learned potential and then loosely by DFT, which in a few left the potential's cell as it was.", "The formation energy leaves out zero-point energy, which matters with so much hydrogen.", "A label such as B1 counts that element's sites, in the structure's order.", "The formation energy is relative to bcc Na, fcc Yb, α-rhombohedral B and H₂ molecules.", "r²SCAN binds trivalent Yb too weakly, by about 0.6 eV for each Yb atom beyond its usual error, and divalent YbCl₂ by 0.4, in our tests against measurement. It also puts Yb's filled 4f levels too high, which narrows the gap of a compound of divalent Yb or closes it.", "Beside the open 4f shell of trivalent Ce, Eu or Yb, the gap in r²SCAN usually opens at the 4f levels, and was 4 to 8 times too narrow in our tests on five oxides.", "With spin–orbit coupling a gap in r²SCAN is usually too narrow, so it needn't be nearer the real one than the gap without.", "r²SCAN can choose the wrong magnetic order, or give one to a crystal that really has none."], "caution": "Some of these results are doubtful; see the notes after them.", "values": {"formation_energy_eV_per_atom": -0.283, "energy_above_hull_meV_per_atom": 36, "cohesive_energy_eV_per_atom": 3.25, "band_gap_eV": 0.83, "gap_is_direct": false, "least_direct_gap_eV": 0.84, "density_g_per_cm3": 1.91, "volume_Å3_per_atom": 10.11, "magnetic_order": "ferromagnetic", "kind_of_order_is_decided_in_this_method": false, "net_moment_μB_per_formula_unit": 1.0, "formation_energy_with_spin_orbit_eV_per_atom": -0.289, "band_gap_with_spin_orbit_eV": 0.69, "dimensions_of_bonding": 3, "is_polar": false, "nearest_neighbours_Å": {"B–H": 1.2, "Yb–H": 2.22, "Na–H": 2.3}, "neighbours": {"Na": "8 H (4 at 2.30 to 2.39 and 4 at 2.68 to 2.72 Å)", "Yb": "12 H at 2.22 to 2.32 Å", "B1 and B2": "4 H at 1.20 to 1.23 Å", "H1, H4, H5, H7 and H8": "1 B at 1.23 Å and 1 Yb at 2.22 to 2.31 Å", "H2": "1 B at 1.20 Å and 1 Na at 2.30 Å", "H3": "1 B at 1.23 Å, 1 Yb at 2.32 Å and 1 Na at 2.72 Å", "H6": "1 B at 1.20 Å and 2 Na at 2.39 and 2.68 Å"}, "shortest_distances_of_other_pairs_Å": {"Yb–B": 2.41, "Na–B": 2.82}, "lowest_mixture_of_other_formulas": [{"formula": "Yb(BH4)2", "space_group": "Fddd", "share_of_atoms": 0.5, "formation_energy_eV_per_atom": -0.386, "structure_is_by_analogy": true}, {"formula": "NaBH4", "space_group": "P4_2/nmc", "share_of_atoms": 0.218, "formation_energy_eV_per_atom": -0.383, "structure_is_from": "the Materials Project"}, {"formula": "H2", "share_of_atoms": 0.164}, {"formula": "Na2B12H12", "space_group": "P2_1/c", "share_of_atoms": 0.118, "formation_energy_eV_per_atom": -0.361, "structure_is_from": "the Materials Project"}], "energy_above_that_mixture_meV_per_atom": 36}, "measured": ["The calculation began from the structure of COD 2019204 (Wegner et al., Acta Crystallographica C, 2013, doi:10.1107/S0108270113027145).", "Measured on NaYbB4H16 (Cmcm): volume 10.47 Å³/atom (293 K, diffraction)."], "structure": {"cell": {"a": 8.362, "b": 11.994, "c": 8.875, "beta": 90.49}, "sites": [["Na", "4a", 0, 0, 0], ["Yb", "4e", 0, 0.3521, 0.25], ["B", "8f", 0.0174, 0.2338, 0.4697], ["B", "8f", 0.2381, 0.4677, 0.2382], ["H", "8f", 0.011, 0.332, 0.9987], ["H", "8f", 0.0349, 0.1801, 0.5824], ["H", "8f", 0.0934, 0.2013, 0.1117], ["H", "8f", 0.1304, 0.494, 0.6585], ["H", "8f", 0.1397, 0.2342, 0.3928], ["H", "8f", 0.1421, 0.0226, 0.2697], ["H", "8f", 0.1881, 0.464, 0.3683], ["H", "8f", 0.2394, 0.1298, 0.8006]], "relaxed_in": "r²SCAN", "before_relaxation": {"source": "a measured one from the Crystallography Open Database", "space_group": "Cmcm", "cell": {"a": 8.438, "b": 12.057, "c": 9.057}, "sites": [["Na", "4a", 0, 0, 0], ["Yb", "4c", 0, 0.357, 0.25], ["B", "8f", 0, 0.237, 0.037], ["B", "8g", 0.239, 0.459, 0.25], ["H", "8f", 0, 0.18, 0.564], ["H", "8f", 0, 0.328, 0.502], ["H", "8g", 0.134, 0.994, 0.25], ["H", "8g", 0.244, 0.364, 0.25], ["H", "16h", 0.1113, 0.22, 0.107], ["H", "16h", 0.173, 0.489, 0.1463]]}}, "notes_on_the_results": {"notes": ["DFT reaches this structure both by itself and after a learned potential has taken the relaxation's first steps. No distortion of lower symmetry was looked for, except any that an order of spins or orbitals brings, so the crystal may be unstable against one.", "The crystal's relaxation began in space group Cmcm with 44 atoms in the primitive cell, and didn't keep that symmetry.", "Through its 8 H, Na shares edges with 2 Na and 2 B, and corners with 2 Yb and 4 B. Through its 12 H, Yb shares faces with 4 B, and corners with 2 Na. Through its 4 H, B1 shares a face with 1 Yb, and an edge with 1 Na. Through its 4 H, B2 shares a face with 1 Yb, and corners with 2 Na.", "Another structure of this formula, a measured one (COD 2019204) in space group Cmcm, lies 7 meV per atom above the crystal.", "The magnetic order is undecided, since the lowest states are too close to rank with confidence.", "The gap depends on the order: in r²SCAN and on the same k-points, another state, with opposed spins and no net moment, has a gap that is 0.07 eV wider.", "The band gap is indirect, from the zone-boundary point k = (0, 1, 0) to the zone-boundary point k = (0.5, 0.5, −0.5). Both edges of the gap belong to the minority spin. The least direct gap within one spin lies at a point near k = (0.18, 0.99, −0.19). Here k is in the reciprocal axes of the conventional cell."]}, "run_times": {"relaxation_and_ground_state": ["The learned potential PET-MAD, first guess at the structure, which DFT may not use (44 atoms): 23 s on 4 vCPUs (AMD EPYC).", "r²SCAN single point, 21 runs (spin-polarised): from 12 s (44 atoms, 32 k-points, light settings) to 6.6 min (88 atoms, 45 k-points) on 16 vCPUs (AMD EPYC), summing to 34 min.", "r²SCAN single point (44 atoms, 36 k-points, light settings): 17 s on 4 vCPUs (AMD EPYC).", "r²SCAN relaxation, 8 runs (spin-polarised): from 66 s (44 atoms, 3×3×3 k-mesh, 6 steps) to 17 min (88 atoms, 24 k-points, 25 steps) on 16 vCPUs (AMD EPYC), summing to 44 min.", "r²SCAN single point with band energies, 3 runs (44 atoms, spin-polarised): from 55 s (32 k-points, bands at 20 k-points) to 2.1 min (90 k-points, bands at 192 k-points) on 16 vCPUs (AMD EPYC), summing to 4.9 min.", "r²SCAN+SOC single point with band energies, 2 runs (44 atoms, 32 k-points): 4.0 min (bands at 20 k-points) and 23 min (with a search for the band edges over many further k-points) on 16 vCPUs (AMD EPYC).", "Together these used 29 vCPU-hours."]}}